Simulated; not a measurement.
{"formula": "VPt8Ga2", "space_group": "C2/m", "property": "Bader charges", "method": {"name": "r²SCAN, with Bader's analysis of the density", "program": "our DFT code", "known_error": "In our tests on over 100 crystals, our DFT code's and VASP's mean charges of an element differed by 0.01 e in the median, and by about 0.3 e at most, in perchlorates, where our DFT code's match a calculation with all the electrons."}, "notes": ["Sites are numbered by element in the order of the structure's list, and are given only where an element's atoms differ by 0.05 e or more.", "A Bader charge is not an oxidation state: in a salt it's usually smaller, and in an alloy it also counts how the atoms share the space.", "Our own script averages the atoms' charges, and gives any maximum of the density on a bond between two like atoms of a non-metal or metalloid to those atoms.", "Electrons between the atoms, as in an electride, count as an atom's unless the density has a maximum there.", "The values leave out spin–orbit coupling.", "The remaining notes are on the crystal's structure and ground state.", "r²SCAN can give a metal moments that are too large, or that the real one lacks, and can choose the wrong order."], "values": {"mean_charges_e": {"V": 1.44, "Pt": -0.42, "Ga": 0.94}, "charges_of_unlike_sites_e": {"Pt1": -0.46, "Pt2": -0.4, "Pt3": -0.46, "Pt4": -0.34}, "mean_basin_volumes_Å3": {"V": 9.2, "Pt": 16.9, "Ga": 10.2}}, "structure": {"cell": {"a": 13.951, "b": 3.99, "c": 6.265, "beta": 109.43}, "sites": [["V", "2a", 0, 0, 0], ["Pt", "4i", 0.102, 0, 0.4567], ["Pt", "4i", 0.1782, 0, 0.9331], ["Pt", "4i", 0.3585, 0, 0.8032], ["Pt", "4i", 0.4569, 0, 0.2704], ["Ga", "4i", 0.2835, 0, 0.3503]], "relaxed_in": "r²SCAN", "starting_structure": "a calculated one from the Alexandria database"}, "ground_state": {"method": "r²SCAN", "program": "our DFT code", "energy_above_hull_meV_per_atom": 90, "magnetic_order": "antiferromagnetic"}, "run_times": {"this_property": ["Our DFT code, r²SCAN single point with Bader charges, 2 runs (22 atoms, 7×7×7 k-mesh, spin-polarised): 4.8 to 7.1 min each on 16 vCPUs (Intel Xeon)."]}}